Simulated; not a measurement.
{"formula": "NaAgThBr6", "space_group": "P4_2nm", "property": "electric field gradients and quadrupole couplings", "method": {"name": "r²SCAN+rVV10", "program": "dft", "known_error": "In our tests on 74 crystals, 83 quadrupole couplings of various elements lay typically 10% from the measured ones, and within 25% four times in five, though small ones can be far off."}, "notes": ["The gradients are for atoms at rest. Vzz is the tensor's principal value of largest size. A coupling is the size of eQVzz/h, for the isotope's tabulated quadrupole moment Q (Stone, IAEA, INDC(NDS)-0833, 2021). A site's number counts its element's sites in the structure's order.", "Spin–orbit coupling is left out, which can move the gradients at and beside Th. In our tests it moved some heavy elements' by next to nothing, and Bi's in Bi₂Se₃ by over half.", "We haven't compared a gradient at Th with measurement, so the known error doesn't cover it.", "The remaining notes are on the crystal's structure and ground state.", "r²SCAN+rVV10 puts Cu's and Ag's filled d levels too high, so such a compound's gap is typically 1 to 2 eV too narrow, and can close."], "caution": "Some of these results are doubtful; see the notes after them.", "values": {"sites": {"Na": {"Vzz_1e21_V_per_m2": 0.006, "asymmetry": 0.22, "isotope": "23Na", "quadrupole_coupling_size_MHz": 0.016, "highest_NQR_line_MHz": 0.008}, "Ag": {"Vzz_1e21_V_per_m2": 0.62, "asymmetry": 0.22}, "Th": {"Vzz_1e21_V_per_m2": -3.77, "asymmetry": 0.74, "isotope": "229Th", "quadrupole_coupling_size_MHz": 284, "highest_NQR_line_MHz": 78.4}, "Br1": {"Vzz_1e21_V_per_m2": -10.2, "asymmetry": 0.14, "Vzz_axis": "at right angles to c", "isotope": "79Br", "quadrupole_coupling_size_MHz": 76.4, "highest_NQR_line_MHz": 38.3}, "Br2": {"Vzz_1e21_V_per_m2": 11.4, "asymmetry": 0.87, "Vzz_axis": "at 29° to its shortest bond (to Th)", "isotope": "79Br", "quadrupole_coupling_size_MHz": 85.4, "highest_NQR_line_MHz": 47.7}, "Br3": {"Vzz_1e21_V_per_m2": 12.0, "asymmetry": 0.7, "Vzz_axis": "at 17° to its shortest bond (to Th)", "isotope": "79Br", "quadrupole_coupling_size_MHz": 89.6, "highest_NQR_line_MHz": 48.3}}}, "structure": {"cell": {"a": 6.81, "c": 12.613}, "sites": [["Na", "2a", 0, 0, 0], ["Ag", "2a", 0, 0, 0.3332], ["Th", "2a", 0, 0, 0.6642], ["Br", "4c", 0.201, 0.201, 0.4986], ["Br", "4c", 0.2035, 0.2035, 0.8274], ["Br", "4c", 0.2048, 0.2048, 0.1688]], "relaxed_in": "r²SCAN+rVV10", "starting_structure": "a calculated one from the Alexandria database"}, "ground_state": {"method": "r²SCAN+rVV10", "program": "dft", "energy_above_hull_meV_per_atom": 42, "magnetic_order": "none"}, "notes_on_the_results": {"notes": ["By Löwdin's projections, Br1's p orbital along the axis of Vzz holds 1.88 electrons, and the two across it 1.78 each on average; Br2's p orbital along the axis of Vzz holds 1.73 electrons, and the two across it 1.85 each on average; Br3's p orbital along the axis of Vzz holds 1.73 electrons, and the two across it 1.86 each on average. These counts move charge from anions to cations, so they compare only between sites with like neighbours, and to about 0.03 electron. In our tests an imbalance of under 0.2 electron followed the gradient poorly.", "Where the asymmetry is near 1, Vzz's sign and axis say little."]}, "run_times": {"this_property": ["r²SCAN+rVV10 single point with electric field gradients (18 atoms, 64 k-points): 36 s on 4 vCPUs (Intel Xeon).", "r²SCAN+rVV10 single point (18 atoms, 64 k-points): 50 s on 4 vCPUs (Intel Xeon).", "Together these used 5.7 vCPU-minutes."]}}